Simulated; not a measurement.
{"formula": "Bi2MnGaO6", "space_group": "P1", "property": "magnetic ground state among collinear orders", "method": {"name": "r²SCAN+U (U = 1.7 eV on Mn)", "program": "dft", "known_error": "On oxides and halides with a U in our tests, it told rightly whether a magnet has a net moment or is an antiferromagnet in 158 of 184, missed measured ordered moments by 0.3 μB on average, and gave an order to 10 of 11 that really have none. Its competing phases and elements may have used any of our builds. Put on one zero, their energies agreed within 0.13 meV per atom in nine of ten, but about one magnetic run in fifty ended in another state."}, "notes": ["The moments are spins alone, and a site's is that within a sphere whose radius is about 0.4 of its atom's shortest bond.", "A label such as O2 counts that element's sites, in the structure's order.", "The values with spin–orbit coupling rest on a further run, with no atom moved and the spins started along c. All the others leave it out.", "In our tests on oxides, the gap in r²SCAN with a U missed measured ones by 0.5 eV on average, and was about as often too wide as too narrow."], "caution": "Some of these results are doubtful; see the notes after them.", "structure": {"cell": {"a": 5.39, "b": 5.477, "c": 5.622, "alpha": 118.25, "beta": 117.44, "gamma": 90.56}, "sites": [["Bi", "1a", 0, 0, 0], ["Bi", "1a", 0.4783, 0.4956, 0.9888], ["Mn", "1a", 0.7627, 0.3367, 0.5541], ["Ga", "1a", 0.273, 0.8328, 0.5583], ["O", "1a", 0.0665, 0.1557, 0.5666], ["O", "1a", 0.106, 0.6539, 0.113], ["O", "1a", 0.4462, 0.1094, 0.0482], ["O", "1a", 0.5382, 0.6084, 0.6535], ["O", "1a", 0.6004, 0.1266, 0.6665], ["O", "1a", 0.9668, 0.6432, 0.5616]], "relaxed_in": "r²SCAN+U (U = 1.7 eV on Mn)", "starting_structure": "a calculated one from the Alexandria database"}, "values": {"magnetic_order": "ferromagnetic", "kind_of_order_is_decided_in_this_method": true, "net_moment_μB_per_formula_unit": 4.0, "magnetisation_T": 0.38, "site_moments_μB": {"Mn": 3.33, "O2": 0.03, "O3": 0.05}, "with_spin_orbit": {"sizes_of_spin_moments_μB": {"Mn": 3.33}, "net_spin_moment_μB_per_formula_unit": 4.0}, "without_it_on_the_same_k_points": {"sizes_of_spin_moments_μB": {"Mn": 3.33}, "net_spin_moment_μB_per_formula_unit": 4.0}, "list_of_orders": [{"order": "parallel spins", "energy_meV_per_magnetic_atom": 0}, {"order": "spins opposed in none of the Mn–Mn pairs at 5.39 Å, half at 5.48 Å and half at 5.62 Å", "energy_meV_per_magnetic_atom": 1.9}, {"order": "spins opposed in none of the Mn–Mn pairs at 5.39 Å, all at 5.48 Å and all at 5.62 Å", "energy_meV_per_magnetic_atom": 3.8}, {"order": "spins opposed in all of the Mn–Mn pairs at 5.39 Å, all at 5.48 Å and none at 5.62 Å", "energy_meV_per_magnetic_atom": 4.4}]}, "ground_state": {"method": "r²SCAN+U", "program": "dft", "energy_above_hull_meV_per_atom": 48}, "notes_on_the_results": {"notes": ["By their coarse meshes of k-points, the list's energies can be several meV off.", "This is the lowest state found from nine collinear starts. The list's distances and energies, per Mn, are from rougher runs with fewer k-points, on the structure relaxed from parallel spins. With the full k-points, and relaxed only where that promised a gain, the best other state of short period (spins opposed in none of the pairs at 5.39 Å, all at 5.48 Å and all at 5.62 Å) lies 3.8 meV per Mn higher. An order that turns over less often, as with two layers up and two down, or unevenly, as with one spin in four, lies closer to parallel spins, at +1.9 meV per Mn with the full k-points, but isn't counted as the best other state. The gap depends on the magnetic order: on the k-points of the final runs in r²SCAN+U, an order with opposed spins at +3.8 meV per Mn has a gap about 0.4 eV wider than the given order's. The list leaves out further states, from +4.9 up.", "The electrons with a U may settle in several states, and this is the lowest that a search found in this cell."]}}